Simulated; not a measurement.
{"formula": "KYFeCl6", "space_group": "C2", "property": "magnetic ground state among collinear orders", "method": {"name": "r²SCAN+U+rVV10 (U = 2.5 eV on Fe)", "program": "dft", "known_error": "On oxides and halides with a U in our tests, it told rightly whether a magnet has a net moment or is an antiferromagnet in 158 of 184, missed measured ordered moments by 0.3 μB on average, and gave an order to 10 of 11 that really have none. Its competing phases and elements may have used any of our builds. Put on one zero, their energies agreed within 0.13 meV per atom in nine of ten, but about one magnetic run in fifty ended in another state."}, "notes": ["The moments are spins alone, and a site's is that within a sphere whose radius is about 0.4 of its atom's shortest bond.", "A label such as Cl2 counts that element's sites, in the structure's order.", "The crystal's structure is within 0.1 Å of space group P312.", "In our tests on five chlorides and bromides, the gap in r²SCAN with a U was up to 1.5 eV too narrow.", "With a U, an order of the d orbitals can distort a crystal far more than it really does."], "caution": "Some of these results are doubtful; see the notes after them.", "values": {"magnetic_order": "ferromagnetic", "kind_of_order_is_decided_in_this_method": false, "net_moment_μB_per_formula_unit": 4.0, "magnetisation_T": 0.18, "site_moments_μB": {"Fe": 3.63, "Cl2": 0.03}, "list_of_orders": [{"order": "spins opposed in half of the Fe–Fe pairs at 6.63 Å and none at 6.65 Å", "energy_meV_per_magnetic_atom": -0.1}, {"order": "spins opposed in half of the Fe–Fe pairs at 6.63 Å and all at 6.65 Å", "energy_meV_per_magnetic_atom": -0.1}, {"order": "spins opposed in none of the Fe–Fe pairs at 6.63 Å and all at 6.65 Å", "energy_meV_per_magnetic_atom": -0.1}, {"order": "spins opposed in all of the Fe–Fe pairs at 6.63 Å and none at 6.65 Å", "energy_meV_per_magnetic_atom": -0.1}, {"order": "parallel spins", "energy_meV_per_magnetic_atom": 0}]}, "structure": {"cell": {"a": 6.684, "b": 11.458, "c": 6.653, "beta": 90.41}, "sites": [["K", "2a", 0, 0, 0], ["Y", "2b", 0, 0.3329, 0.5], ["Fe", "2b", 0, 0.669, 0.5], ["Cl", "4c", 0.1317, 0.5087, 0.72], ["Cl", "4c", 0.1742, 0.8113, 0.7206], ["Cl", "4c", 0.196, 0.1802, 0.7209]], "relaxed_in": "r²SCAN+U+rVV10 (U = 2.5 eV on Fe)", "starting_structure": "a calculated one from the Alexandria database"}, "ground_state": {"method": "r²SCAN+U+rVV10", "program": "dft", "energy_above_hull_meV_per_atom": 27}, "notes_on_the_results": {"notes": ["By their coarse meshes of k-points, the list's energies can be several meV off.", "The lowest orders that were compared lie within 1 meV per magnetic atom of each other, so in this method the crystal would order only below about 10 K, if at all, unless other pairs of spins couple more strongly.", "The crystal's relaxation began in space group P312 with 9 atoms in the primitive cell, and didn't keep that symmetry.", "The magnetic order is undecided, since the lowest states are too close to rank with confidence. One of them has opposed spins and no net moment, and the values are for another.", "No state is clearly lower than this one, of those found from seven collinear starts. The list's distances and energies, per Fe, are from rougher runs with fewer k-points, on the structure relaxed from parallel spins. With the full k-points, and relaxed only where that promised a gain, the best other state lies 0.1 meV per Fe lower. That is so slight that parallel spins are shown by convention. The gap depends on the order: in r²SCAN+U+rVV10 and on the same k-points, another state, with opposed spins and no net moment, has a gap that is 0.10 eV wider. The list leaves out further states, from −0.1 up.", "The electrons with a U may settle in several states, and this is the lowest that a search found in this cell. The orbitals with a U have less symmetry than the starting structure, and the atoms were free to follow. A run that starts from free atoms' orbitals, with high parallel spins, ends instead in a metal. That lies 90 meV per atom above the lowest state that a search of the orbitals finds, with both on a starting guess that a learned potential had relaxed and DFT hadn't."]}}